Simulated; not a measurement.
{"series": "Ga in the voids of amorphous mononitrides", "what_changes": "the metal", "about": "These values are gathered from the members' own records, and the series may have further members that aren't given here. A pair of members is compared in the methods that have both. The methods disagree on it if two put it in opposite orders, each by more than any stated margin, and it's otherwise too close to tell if one is within that margin. Signs are counted likewise. A percentage is null where the mean size is within the margin. Agreement between methods doesn't show that they're right.", "quantities": [{"quantity": "the mean solution energy of an extra atom that was put into a void, against its element, in eV", "methods_and_checks": ["Plane-wave PAW DFT, on paths that a learned potential proposed, in cells of 100 to 120 atoms that learned potentials quenched. The other methods are single points on them, and PBEsol's and RPBE's are scaled to their own volumes. This missed its check. It rests on three loose measurements of Cu's activation energy, with a mark of 25% on average. The last probably includes the energy of solution, and our mean top over the element is 58% under it. We found no value that we could use for amorphous Ta–N, Ta–Si–N, Ti–Si–N, W–N or a carbide. In 32 scored cases in metallic glasses the same barrier was on average 53% off, and too low in all. So these single hops' barriers and rates shouldn't be taken for those of long-range diffusion. No solution energy was checked. Sites differ, so in nitrides and carbides a case's mean solution energy has a standard error of about 0.24 eV (34% of its typical size), and its mean barrier one of 0.23 eV (18%). In other hosts those are 0.16 eV (26%) and 0.18 eV (16%)."], "members": [{"member": "amorphous TiN", "note": "Its record has doubts on 2 of 4 places.", "RPBE": 1.55}, {"member": "amorphous VN"}, {"member": "amorphous NbN"}, {"member": "amorphous MoN", "note": "In 1 of 6 places it took a host atom's site.", "PBEsol": 0.22, "RPBE": 0.74}, {"member": "amorphous TaN", "note": "Its record has doubts on 3 of 6 places.", "PBEsol": 0.85, "RPBE": 1.34}, {"member": "amorphous WN", "note": "Its record has doubts on 4 of 6 places.", "r²SCAN": 0.69, "PBEsol": 0.47, "RPBE": 0.91}]}, {"quantity": "the mean barrier of the lowest single hop that was found from where it came to rest, in eV", "methods_and_checks": ["Plane-wave PAW DFT, on paths that a learned potential proposed, in cells of 100 to 120 atoms that learned potentials quenched. The other methods are single points on them, and PBEsol's and RPBE's are scaled to their own volumes. This missed its check. It rests on three loose measurements of Cu's activation energy, with a mark of 25% on average. The last probably includes the energy of solution, and our mean top over the element is 58% under it. We found no value that we could use for amorphous Ta–N, Ta–Si–N, Ti–Si–N, W–N or a carbide. In 32 scored cases in metallic glasses the same barrier was on average 53% off, and too low in all. So these single hops' barriers and rates shouldn't be taken for those of long-range diffusion. No solution energy was checked. Sites differ, so in nitrides and carbides a case's mean solution energy has a standard error of about 0.24 eV (34% of its typical size), and its mean barrier one of 0.23 eV (18%). In other hosts those are 0.16 eV (26%) and 0.18 eV (16%)."], "members": [{"member": "amorphous TiN", "note": "Its record has doubts on 2 of 4 places.", "RPBE": 1.47}, {"member": "amorphous VN"}, {"member": "amorphous NbN", "note": "5 of 6 places gave a value. In 2 of 6 places it took a host atom's site. Its record has doubts on 4 of 6 places.", "r²SCAN": 2.09, "PBEsol": 2.08, "RPBE": 1.9}, {"member": "amorphous MoN", "note": "In 1 of 6 places it took a host atom's site.", "r²SCAN": 1.47, "PBEsol": 1.41}, {"member": "amorphous TaN", "note": "Its record has doubts on 3 of 6 places.", "r²SCAN": 1.67, "PBEsol": 1.59, "RPBE": 1.47}, {"member": "amorphous WN", "note": "Its record has doubts on 4 of 6 places.", "PBEsol": 1.15, "RPBE": 1.18}]}, {"quantity": "the mean energy at that hop's top, against the guest's element, in eV", "methods_and_checks": ["Plane-wave PAW DFT, on paths that a learned potential proposed, in cells of 100 to 120 atoms that learned potentials quenched. The other methods are single points on them, and PBEsol's and RPBE's are scaled to their own volumes. This missed its check. It rests on three loose measurements of Cu's activation energy, with a mark of 25% on average. The last probably includes the energy of solution, and our mean top over the element is 58% under it. We found no value that we could use for amorphous Ta–N, Ta–Si–N, Ti–Si–N, W–N or a carbide. In 32 scored cases in metallic glasses the same barrier was on average 53% off, and too low in all. So these single hops' barriers and rates shouldn't be taken for those of long-range diffusion. No solution energy was checked. Sites differ, so in nitrides and carbides a case's mean solution energy has a standard error of about 0.24 eV (34% of its typical size), and its mean barrier one of 0.23 eV (18%). In other hosts those are 0.16 eV (26%) and 0.18 eV (16%)."], "members": [{"member": "amorphous TiN", "note": "Its record has doubts on 2 of 4 places.", "r²SCAN": 3.14, "PBEsol": 2.83, "RPBE": 3.02}, {"member": "amorphous VN"}, {"member": "amorphous NbN"}, {"member": "amorphous MoN", "note": "In 1 of 6 places it took a host atom's site.", "r²SCAN": 1.96, "PBEsol": 1.63, "RPBE": 2.03}, {"member": "amorphous TaN", "note": "Its record has doubts on 3 of 6 places.", "r²SCAN": 2.86, "PBEsol": 2.45, "RPBE": 2.82}, {"member": "amorphous WN", "note": "Its record has doubts on 4 of 6 places.", "r²SCAN": 1.99, "PBEsol": 1.61, "RPBE": 2.09}]}]}